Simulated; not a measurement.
{"formula": "Sr2Sb2O7", "space_group": "Imma", "property": "barrier to an ion's migration", "of": {"ion": "O", "charge": -2, "mechanism": "vacancy", "path": "the easiest"}, "method": {"name": "HSE06 in a supercell, on paths from nudged elastic bands in the learned potential PET-MAD", "program": "The DFT code, with UPET 0.3.1 and ASE 3.30 for the paths", "known_error": "In our tests on 21 barriers of charged defects in insulators, nearly all of them vacancies, HSE06 missed the measured one by 0.16 eV on average and was too low in 17, where r²SCAN missed by 0.13 eV."}, "notes": ["The barrier is the least energy, above the lowest form of one isolated vacancy, at which the hops that were found join into an endless path. The energy to make the vacancy, its binding to other defects, and zero-point motion are left out.", "The supercell has 88 atoms and repeats every 10.7 Å, with the crystal's lattice held. The vacancy is made by removing O²⁻, against a uniform background charge, so no polaron goes with it. The lattice is r²SCAN's, and HSE06's own could give another barrier. The potential has no notion of charge, so its own energies may be those of another charge.", "The potential's own figures come from structures that the learned potential PET-MAD relaxed and DFT didn't. The potential was trained on r²SCAN, and has no notion of charge.", "HSE06 samples the supercell's whole zone with one special k-point.", "Within one search, any second potential only recalculates the energies, with no atom moved, and its figures aren't given here.", "An element's sites are numbered in the order in which the structure lists them.", "The search follows a limited number of forms and hops, and can miss a lower path.", "Fixed settings of the search for hops, unless a run says otherwise: BFGS relaxes the defect's forms to 0.015 eV/Å or for 150 steps, whichever comes first. Each hop is first relaxed halfway along, in up to 5 of the roomiest ways past the atoms in between. Only hops that may bear on a barrier, and a few more, get a band, by one of those ways. Another way gets one only if its middle lies below that band's top, so a lower way can be missed. A band starts with 5 to 9 images between its ends, and has springs of 1 eV/Å² and the improved tangent. FIRE moves it to 0.3 eV/Å or for 25 steps, and then, with its top image climbing and looser limits for the others, to 0.04 eV/Å or for 80 steps. A band that passes a resting place is split there. A top image that hasn't settled is then moved on its own, by BFGS. A hop is given up if its ends relax to other places, if over 0.12 eV/Å is left on its top image, or if an atom jumps over 2.2 Å between images. In a larger cell BFGS relaxes each form and saddle to 0.01 eV/Å or for 110 steps, with a saddle kept from moving along its unstable mode, or along its band if none is found. It counts as lost there if its fastest atom's distance to one of its 4 nearest neighbours changes by over 0.3 Å. Any band still running 120 minutes into the search is stopped, and so is any relaxation at 180 minutes.", "Fixed settings of the denser bands in PET-MAD: up to 12 hops that still have no saddle, and may decide the easiest path or the barrier that was asked for, get such bands from two starts, and keep the lower. Those have 7 to 35 images between their ends, whatever number the run has set, and springs of 5 eV/Å². FIRE moves them whole for up to 250 steps, and only then do their top images climb, by BFGS. They are given up 220 minutes into the search, and in this potential the search's other two limits on time are 180 minutes longer than usual.", "Fixed settings of DFT's correction of a hop: it takes up to 10 quasi-Newton steps, which start from the potential's force constants and move no atom over 0.2 Å. They end once the next is predicted to change the energy by under 0.02 eV, or 0.06 after the last that is allowed, and that change is added. A saddle whose first forces reach 0.15 eV/Å (rms) is also tested by a step off it, if any step is left. HSE06 takes its own such steps after the semilocal functional's, from that one's geometry and force constants wherever it has settled the cell.", "The values leave out spin–orbit coupling.", "The remaining notes are on the crystal's structure and ground state.", "The gap in r²SCAN is typically 20 to 30% too narrow, by our tests."], "caution": "Some of these results are doubtful; see the notes after them.", "structure": {"cell": {"a": 7.483, "b": 10.4, "c": 7.713}, "sites": [["Sr", "4a", 0, 0, 0], ["Sr", "4c", 0.25, 0.25, 0.25], ["Sb", "4b", 0, 0, 0.5], ["Sb", "4d", 0.25, 0.25, 0.75], ["O", "4e", 0, 0.25, 0.8467], ["O", "8h", 0, 0.0913, 0.2819], ["O", "16j", 0.203, 0.1188, 0.5695]], "relaxed_in": "r²SCAN", "starting_structure": "a calculated one from the Materials Project"}, "values": {"barrier_eV": 0.64, "path_crosses_the_crystal": "along a", "hops_calculated_in_DFT": [{"between": "O2 and O3", "length_Å": 2.9, "saddle_above_the_lowest_form_eV": 0.52}, {"between": "O3 and O3", "length_Å": 2.87, "direction": "in the ac plane", "saddle_above_the_lowest_form_eV": 0.64}, {"between": "O2 and O3", "length_Å": 2.7, "saddle_above_the_lowest_form_eV": 0.68}, {"between": "O3 and O3", "length_Å": 2.73, "direction": "along b", "saddle_above_the_lowest_form_eV": 0.82}, {"between": "O3 and O1", "length_Å": 2.96, "saddle_above_the_lowest_form_eV": 1.05}, {"between": "O3 and O1", "length_Å": 2.69, "saddle_above_the_lowest_form_eV": 1.08}], "energy_above_the_lowest_form_eV": {"O2": 0.0, "O3": 0.1, "O1": 0.75}, "neighbours_of_the_moving_ion": {"at_the_limiting_saddle": "1 Sb at 1.87 Å and 2 Sr at 2.77 Å", "nearest_other_atom_there": "O at 2.72 Å", "nearest_Sb_there_had_they_not_moved": "1.70 Å", "nearest_Sb_when_it_is_on_its_lattice_site": "2 at 1.98 to 2.03 Å"}, "by_the_learned_potential_alone": {"barrier_without_size_correction_eV": null, "energies_along_the_limiting_hop_without_size_correction_eV": [0.18, 0.59, 1.04, 1.4, 1.09, 0.6, 0.18], "limiting_hop_bows_by_Å": 0.4}}, "ground_state": {"method": "r²SCAN", "program": "dft", "energy_above_hull_meV_per_atom": 0, "magnetic_order": "none"}, "notes_on_the_results": {"notes": ["As the potential relaxes it in this supercell, without DFT, the vacancy is lowest at O2. It is 0.18 eV higher at O3 and 0.48 eV higher at O1.", "The barrier isn't corrected for the strain between the defect and its periodic copies, which is often worth 0.1 eV. The potential's correction, from a cell of 176 atoms (12.9 Å), wasn't applied, since the potential misses HSE06's energy for a form or saddle here by over 0.2 eV. With the larger cell's energies, the potential's own barrier would go from 1.40 to 0.86 eV. No elastic band was run there, and its forms and saddles were only relaxed again, so one of them may have turned into another. By a sum over point charges, the charge's interaction with its copies makes the barrier too high by about 0.4 eV divided by the static permittivity, which wasn't calculated.", "For comparison, r²SCAN by the DFT code puts the limiting saddle 0.66 eV above the same form of the vacancy, in the same supercell, where HSE06 has 0.64.", "On the vacancy as r²SCAN had relaxed it, HSE06 found forces of 0.13 eV/Å (rms), and took 1 step, which moved atoms by up to 0.04 Å. On the saddle as r²SCAN had relaxed it, HSE06 found forces of 0.12 eV/Å (rms), and took 1 step, which moved atoms by up to 0.02 Å.", "Of 20 candidate hops, the potential has a finished band for 9. With no correction for the cell's size, it has the limiting hop's top at 1.40 eV. The lowest hops that this calculation left to the potential are one from O3 to O3, of 3.04 Å along a, with its top at 1.82 eV; one from O3 to O3, of 2.69 Å in the bc plane, at 2.11 eV; one from O2 to O2, of 3.30 Å along b, at 2.24 eV. Those with no finished band include one from O2 to O3, of 3.52 Å, whose roughly relaxed middle lies at 2.94 eV.", "HSE06's barrier was sought only for the easiest path. In the semilocal functional, the easiest path takes 0.66 eV, and joining hops into one network in all three directions takes 0.88 eV, by a calculation that rests partly on structures which only the potential relaxed.", "The potential's own barrier has no value, since the top of a hop that may decide the barrier changes from 1.40 to 0.86 eV between supercells of 88 and 176 atoms. Taken as they stand, its energies give 1.40 eV in this supercell."]}, "run_times": {"this_property": ["HSE06 single point, 19 runs: from 16 s (22 atoms, 16 k-points) to 2.2 min (87 atoms, 1 k-point, charged cell) on 16 vCPUs, summing to 28 min.", "r²SCAN single point, 41 runs: from 10 s (22 atoms, 16 k-points) to 54 s (87 atoms, 1 k-point, charged cell) on 4 vCPUs (Intel Xeon), summing to 28 min.", "The learned potential PET-MAD, relaxations and nudged elastic bands for a vacancy's hops, then single points of the smaller cell in PET-OMat (87 atoms, at least 9 paths, minima and saddles relaxed again with 175 atoms): 12 min on 16 vCPUs (AMD EPYC).", "The learned potential PET-MAD, finite-difference Hessian to precondition DFT's steps, 9 runs (87 atoms): 67 s to 2.5 min each on 4 vCPUs, summing to 17 min.", "Together these used 14 vCPU-hours."]}}